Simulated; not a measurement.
{"formula": "ZrTaFeRu", "space_group": "P4mm", "property": "magnetic ground state among collinear orders", "method": {"name": "r²SCAN", "program": "dft", "known_error": "On metals of V to Ni other than oxides and halides in our tests, it told rightly whether a magnet has a net moment or is an antiferromagnet in 82 of 96, made strong magnets' net moments 14% too large on average, and gave moments to 13 of 22 that have no magnetic order. Its competing phases and elements may have used any of our builds. Put on one zero, their energies agreed within 0.13 meV per atom in nine of ten, but about one magnetic run in fifty ended in another state."}, "notes": ["The moments are spins alone, and a site's is that within a sphere whose radius is about 0.4 of its atom's shortest bond.", "The values with spin–orbit coupling rest on a further run, with no atom moved and the spins started along c. All the others leave it out.", "The polarisation is averaged over about 0.1 eV.", "Moments that are too large can reverse the polarisation's sign, as they do in iron.", "r²SCAN puts the magnetic metals Cr, Fe and Co too low in energy beside many of their compounds, so one that has been made can seem unstable, most of all where that element is among its competing phases.", "In our tests r²SCAN made most magnetic metals' net moments too large, a few by over half. A weak moment can be several times too large, and even a large one may not be real."], "caution": "Some of these results are doubtful; see the notes after them.", "structure": {"cell": {"a": 3.149, "c": 6.43}, "sites": [["Zr", "1a", 0, 0, 0], ["Ta", "1a", 0, 0, 0.4854], ["Fe", "1b", 0.5, 0.5, 0.2618], ["Ru", "1b", 0.5, 0.5, 0.7294]], "relaxed_in": "r²SCAN", "starting_structure": "a calculated one from the Alexandria database"}, "values": {"magnetic_order": "ferromagnetic", "kind_of_order_is_decided_in_this_method": true, "net_moment_μB_per_formula_unit": 1.04, "magnetisation_T": 0.19, "site_moments_μB": {"Zr": -0.18, "Ta": -0.21, "Fe": 1.74, "Ru": 0.05}, "spin_polarisation_at_fermi_level_percent": 58, "with_spin_orbit": {"sizes_of_spin_moments_μB": {"Zr": 0.18, "Ta": 0.2, "Fe": 1.74}, "net_spin_moment_μB_per_formula_unit": 1.06}, "without_it_on_the_same_k_points": {"sizes_of_spin_moments_μB": {"Zr": 0.18, "Ta": 0.2, "Fe": 1.74}, "net_spin_moment_μB_per_formula_unit": 1.05}, "list_of_orders": [{"order": "parallel spins", "energy_meV_per_magnetic_atom": 0}, {"order": "spins opposed in none of the Fe–Fe pairs at 3.15 Å, none at 4.45 Å and half at 6.43 Å", "energy_meV_per_magnetic_atom": 18.4}, {"order": "spins opposed in none of the Fe–Fe pairs at 3.15 Å, none at 4.45 Å and all at 6.43 Å", "energy_meV_per_magnetic_atom": 57}, {"order": "spins opposed in half of the Fe–Fe pairs at 3.15 Å, all at 4.45 Å and none at 6.43 Å", "energy_meV_per_magnetic_atom": 57}, {"order": "spins opposed in all of the Fe–Fe pairs at 3.15 Å, none at 4.45 Å and none at 6.43 Å", "energy_meV_per_magnetic_atom": 123}]}, "ground_state": {"method": "r²SCAN", "program": "dft", "energy_above_hull_meV_per_atom": 87}, "notes_on_the_results": {"notes": ["By their coarse meshes of k-points, the list's energies can be several meV off.", "This is the lowest state found from 13 collinear starts. The list's distances and energies, per Fe, are from rougher runs with fewer k-points, on the structure relaxed from parallel spins. With the two compared states relaxed and with the full k-points, the best other state lies 15.9 meV per Fe higher. The best other state turns over less often than the simplest orders do, as with two layers up and two down, or unevenly, as with one spin in four. Against parallel spins, the lowest of the simplest lies at +53 meV per Fe with the full k-points. The list leaves out further states, from +87 up."]}}